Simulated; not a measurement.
{"formula": "SrHfO3", "space_group": "I4/mcm", "property": "doping limits", "method": {"name": "r²SCAN supercells of the charged native defects, at one k-point, corrected for their size, and set against HSE06's band edges", "program": "VASP 6.6.1, with our DFT code for the band edges and the permittivity, and pydefect 0.10.1 for the correction", "known_error": "Where two crystals' limits differed by 0.75 eV or more, the one with the lower value had reached the higher measured carrier density in 26 of 26 p-type pairs, mostly against three oxides, and 36 of 47 n-type ones, and in wide gaps the limits can be too hopeful by 0.7 eV or more."}, "notes": ["The limits are from vacancies of Sr, Hf and O; interstitial Sr, Hf and O; the antisites O on Sr, O on Hf, Sr on O, Hf on O, Hf on Sr and Sr on Hf. Net charges are in brackets, with any spin. With its electrons paired, each is taken at its usual charges, or, if it has none, at growing charges of both signs, up to one that is too great for it, and beyond 4 only as far as its ions' full charges lead. Unpaired electrons are tried where one of those states has a level for them. A listed state needn't be the defect's stable one anywhere in the gap, and at a high charge may include carriers that the host traps beside it. The supercell has 60 atoms, and its images lie 10.0 Å apart. There, at one mean-value k-point, away from Γ, VASP relaxed 81 defect structures with PBEsol, and then, with r²SCAN, each defect's best at each charge that it held. A relaxation stops, often at its first step in the second functional, once it is predicted to gain under 4 meV more in the first or 8 meV in the second, and that gain is counted. One that runs out of steps may have up to 50 meV left. The size correction (after Kumagai and Oba) uses a static permittivity of 26 to 38 by axis.", "A limit is the Fermi level at which the first of these native defects costs nothing, and says nothing of whether a dopant dissolves or is shallow.", "The remaining notes are on the crystal's structure and ground state.", "A real form can lie above another if it is made at high pressure or temperature. DFT can also misrank two forms, as r²SCAN puts rutile above anatase, and hcp Co above bcc.", "The gap in r²SCAN is typically 20 to 30% too narrow, by our tests.", "With spin–orbit coupling a gap in r²SCAN is usually too narrow, so it needn't be nearer the real one than the gap without."], "caution": "Some of these results are doubtful; see the notes after them.", "values": {"host_band_gap_eV": 5.72, "p_type_limit_above_valence_band_eV": 0.89, "n_type_limit_below_conduction_band_eV": 0.14, "growth_for_these_limits": "the best for each doping"}, "structure": {"cell": {"a": 5.742, "c": 8.295}, "sites": [["Sr", "4b", 0, 0.5, 0.25], ["Hf", "4c", 0, 0, 0], ["O", "4a", 0, 0, 0.25], ["O", "8h", 0.1958, 0.6958, 0]], "relaxed_in": "r²SCAN", "starting_structure": "a calculated one from the Materials Project"}, "ground_state": {"method": "r²SCAN", "program": "our DFT code", "energy_above_hull_meV_per_atom": 7, "magnetic_order": "none"}, "notes_on_the_results": {"notes": ["The perfect crystal gains by a distortion that a defect or a carrier set off in another calculation, so it is probably unstable at 0 K, and these numbers are for the undistorted form.", "Aligned by the mean electrostatic potential, HSE06's valence-band top lies 0.71 eV below r²SCAN's, and its conduction-band bottom 0.36 eV above r²SCAN's, whose gap is 4.66 eV with the supercell's settings. These values leave out spin–orbit coupling, which narrows the ground state's gap by 0.12 eV. HSE06 can make a gap this wide too narrow, and both limits too hopeful. In our tests the limits were up to 0.7 eV too hopeful in main-group oxides and nitrides, and the gaps fell shortest in salts, while those of titanates and a tantalate were about right. The chemical potentials are bounded by the crystal's competing phases, calculated in our DFT code with r²SCAN at 0 K, and by O₂ at 1000 K and 1 bar, with free energies from CODATA and the NIST-JANAF tables. Any lower form of its own formula is ignored.", "p-type limit: 0.89 eV, counted from the valence-band top into the gap. With the Fermi level there, the O vacancy (2+) and Hf on Sr (2+) cost nothing. This is in the growth that favours p-type doping most, with chemical potentials, counted from the elements at 0 K, of −5.56 eV for Sr, −9.37 eV for Hf and −1.10 eV for O, in equilibrium with O₂ gas at 1000 K and 1 bar.", "In that growth, with the Fermi level at the valence-band top, the formation energies, in the order in which the donors would pin it, are −1.77 eV for the O vacancy (2+), −1.77 eV for Hf on Sr (2+), −1.42 eV for Hf on O (6+), 1.30 eV for Hf on O (5+, spin 1/2), 1.40 eV for Sr on O (4+), 2.88 eV for interstitial Sr (2+), 4.41 eV for Sr on O (3+, spin 1/2), 1.70 eV for the O vacancy (+, spin 1/2), 7.18 eV for O on Hf (2+, spin 2), 8.82 eV for Sr on O (2+), 13.40 eV for Hf on O (2+) and 8.10 eV for O on Hf (+, spin 1/2). For interstitial Hf (4+), interstitial Hf (3+), a lower form of Sr on O (4+), Hf on O (4+), Hf on O (3+) and Hf on O (+) there is only a rough estimate from PBEsol, by which each would pin the Fermi level later. Around the O vacancy (2+), its 2 nearest Hf (at first 2.07 Å away) move about 0.15 Å outwards.", "n-type limit: 0.14 eV, counted from the conduction-band bottom into the gap. With the Fermi level there, the Sr vacancy (2−) costs nothing. By HSE06's edges that is too near the edge to tell whether n-type doping is hindered. This is in the growth that favours n-type doping most, with chemical potentials, counted from the elements at 0 K, of 0.00 eV for Sr, 0.00 eV for Hf and −6.08 eV for O, in equilibrium with elemental Hf and elemental Sr.", "In that growth, with the Fermi level at the conduction-band bottom, the formation energies, in the order in which the acceptors would pin it, are −0.28 eV for the Sr vacancy (2−), 0.27 eV for the Hf vacancy (4−), 0.34 eV for Sr on Hf (2−), 0.82 eV for O on Sr (4−), 0.57 eV for interstitial O (2−), 3.62 eV for O on Sr (3−, spin 1/2), 4.66 eV for the Hf vacancy (3−, spin 1/2), 7.27 eV for O on Hf (4−), 7.38 eV for Hf on O (4−), 8.24 eV for Sr on O (4−), 6.81 eV for Hf on O (3−, spin 1/2), 8.88 eV for Sr on O (3−, spin 1/2), 6.60 eV for O on Sr (2−), 6.81 eV for Hf on O (2−, spin 1), 11.29 eV for O on Hf (3−, spin 1/2), 3.82 eV for interstitial O (−, spin 1/2), 8.01 eV for Sr on O (2−), 5.80 eV for Sr on Hf (−, spin 1/2), 7.23 eV for Hf on O (−, spin 1/2), 14.89 eV for O on Hf (2−), 8.24 eV for Sr on O (−, spin 1/2) and 18.95 eV for O on Hf (−, spin 1/2). Where a defect costs more at a greater charge, by these energies it never takes that charge with the Fermi level in the gap. For O on Hf (6−) and O on Hf (5−) there is only a rough estimate from PBEsol, by which each would pin the Fermi level later. Around the Sr vacancy (2−), its 8 nearest O (at first 2.61 to 2.87 Å away) move about 0.2 Å outwards.", "Interstitial Sr (3+), O on Sr (2+), O on Sr (+), O on Hf (4+) and O on Hf (3+) are left out, since each doesn't hold that charge here, and takes electrons from the valence band or from distant atoms. Whether a defect holds a charge was tested only in PBEsol or r²SCAN, so a state that is left out might be held with the Fermi level between r²SCAN's band edge and HSE06's. One of the runs for O on Sr (4−) gave no usable energy, so a cheaper form may have been missed. A hole or an electron in a wide orbital that is made of a band's own states is taken to move with that band's edge from r²SCAN to HSE06. The formation energies above include that change, which is 0.71 eV for Sr on O (3−, spin 1/2) and 0.71 eV for Sr on Hf (−, spin 1/2).", "The remaining notes are on the crystal's structure and ground state.", "The crystal lies 7 meV per atom above another structure of this formula, one from the Materials Project in space group Pnma."]}, "run_times": {"this_property": ["Our DFT code, HSE06 single point with band energies (10 atoms, 75 k-points, bands at 2 k-points): 29 s on 16 vCPUs (AMD EPYC).", "Our DFT code, r²SCAN single point with band energies (10 atoms, 5×5×5 k-mesh, bands at 4 k-points): 9 s on 4 vCPUs (AMD EPYC).", "Our DFT code, r²SCAN DFPT Γ-point phonons, permittivity and Born charges with their ground state (10 atoms, 75 k-points, further k-points of its own for the field's response): 50 s on 4 vCPUs (Intel Xeon 6975P-C).", "pydefect, finite-size charge corrections, 124 runs: 1 to 4 s each on 4 vCPUs, summing to 4.7 min.", "Its runs, timed or not, include those on the perfect crystal, and any on an element, but not those behind its hull of competing phases."]}}